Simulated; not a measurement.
{"material": "amorphous ZnSnO₃", "defect": "interstitial Cu", "method": "These results are calculated by density functional theory, in the hybrid HSE06 unless a key names another functional. The film is modelled by 6 periodic cells, with no surface, which were chosen from 8 for a low energy and a wide gap. First the learned potential PET-MAD-S 1.6 quenched them from the melt at about 60 K/ps, with springs to keep hot anions from pairing. r²SCAN then aged each by keeping whichever of over 100 local disturbances lowered it, and r²SCAN+rVV10 relaxed it to zero stress. Plain r²SCAN then relaxed its atoms once more. Each site is a random hollow of a cell. The film only relaxes about the defect, and isn't melted or annealed with it, so an impurity that was there during growth may be bonded otherwise. The search can move the defect by a bond or more, and to another place at each charge. Our plane-wave PAW DFT code relaxed each charge at fixed volume and spin, first in r²SCAN (500 eV) from distorted starts and from the neighbouring charges' structures, and then in HSE06 (450 eV) from the best of those, at the k-point (¼, ¼, ¼), with Γ too for the band edges. Spin–orbit coupling and zero-point motion are left out. Charged cells have Kumagai and Oba's correction, and vertical levels that of Gake et al., both in our own code, with the film's dielectric constants from perturbation theory in r²SCAN, at Γ in one to three of its cells.", "known_error": "In our tests, mostly on vacancies, H and main-group guests in oxides and nitrides, a site's thermodynamic level in HSE06 moved by 0.05 eV in VASP at the same structures (root mean square), by 0.2 in a cell four times as large, and by 0.2 with 60% more starts, which moved a mean of six sites by 0.1. Most hardly moved, and a few by 1 eV or more. Those starts moved HSE06's vertical levels by 0.4 eV, and formation energies in both HSE06 and r²SCAN by 0.2, apart from two sites in Si₃N₄. Where we compared them, HSE06's gaps of such cells lay from about 1.5 eV under measured ones (SiO₂ and AlN) to about 1 over (Nb₂O₅), so whether a level near an edge is in a real film's gap isn't settled.", "check_against_measurements": "In HSE06, eleven vertical levels in amorphous oxides were 0.9 eV from measured absorption, photoemission and detrapping energies (root mean square), which misses our bar of 0.6, though an absorption also has the attraction that these leave out. The error in a change was 1.2 eV, against 2.1 for predicting none. HSE06's thermodynamic levels in two silicate glasses failed against redox potentials in melts: under 80% of pairs were in order, and changes were worse than predicting none. A melt compensates each charge and these cells don't, and the errors follow the defect's charge, by about 1 eV for each unit.", "definitions": "A level is the Fermi level at which two relaxed charges are equal in energy, whatever barrier lies between them. A vertical level keeps the atoms of its first charge, and has no attraction between electron and hole. Each method's edges are its own highest filled and lowest empty levels of the same cell with nothing added. They can be tail states, and they and the film's own traps can lie on the miscoordinated atoms that a fast quench leaves. U is the level at which a charge gains an electron less that at which it loses one. It is given only at sites where every carrier is on or beside the defect, and the spin on the Cu changes in both steps with no bond between anions made or broken, so its mean needn't be the difference of the mean levels. A carrier counts as spread if under about half of it lies in a sphere of 15 atoms' volume. So small a cell can't hold a shallow, hydrogen-like state. A state with no unpaired electron is spin-restricted. Each method has its own state of each charge, which is the lowest that it found, except that one with a spread carrier has to be 0.7 eV lower to count, and one with a carrier trapped elsewhere 0.5 eV. Charges that weren't tried can be lower, as the film itself can trap further carriers. A bond is any contact within 0.45 Å of the covalent radii's sum that no third atom bridges at over 80°. Formation energies have the Fermi level at the method's own valence edge, and exchange atoms with fcc Cu. They leave out what the glass itself gained, where undoing the defect shows a gain. If the Cu held all the change, its formal valence would be the charge. An atom's spin or share is that in its Voronoi cell.", "charges_tried": ["+3", "+2", "+1", "0", "−1"], "site": "1 of 6", "place_angstrom": [2.77, 7.23, 3.51], "the_host_cells_atoms_by_number_of_bonds_in_r2scan": {"O": {"2": 1, "3": 37, "4": 25}, "Sn": {"4": 1, "5": 3, "6": 17}, "Zn": {"4": 13, "5": 8}}, "structure_before_relaxing_made_from_the_r2scan_host": {"lattice_angstrom": [[10.799, 0.252, 0.291], [0.252, 10.941, -0.074], [0.291, -0.074, 10.643]], "positions_angstrom": {"O1": [6.51, 0.92, 1.59], "O2": [8.51, 8.46, 8.79], "O3": [3.35, 7.03, 10.05], "O4": [1.83, 7.25, 5.17], "O5": [8.7, 5.5, 8.69], "O6": [9.95, 6.02, 1.6], "O7": [6.91, 10.3, 9.82], "O8": [4.83, 1.74, 10.33], "O9": [7.88, 2.51, 9.58], "O10": [3.38, 1.54, 7.78], "O11": [5.25, 3.6, 7.55], "O12": [9.6, 1.03, 5.96], "O13": [0.93, 9.76, 4.57], "O14": [3.6, 4.59, 0.73], "O15": [1.62, 7.01, 1.68], "O16": [9.94, 3.93, 10.55], "O17": [7.92, 3.6, 6.75], "O18": [5.85, 6.64, 6.92], "O19": [7.98, 9.49, 5.99], "O20": [0.37, 5.46, 3.86], "O21": [3.72, 10.07, 10.21], "O22": [7.04, 3.66, 1.33], "O23": [10.04, 3.41, 4.67], "O24": [1.67, 1.72, 10.28], "O25": [6.2, 4.75, 9.78], "O26": [8.6, 6.66, 6.14], "O27": [9.25, 11.02, 8.39], "O28": [8.6, 8.75, 1.28], "O29": [1.96, 3.29, 6.01], "O30": [10.8, 5.48, 7.01], "O31": [9.49, 2.58, 2.19], "O32": [4.8, 1.53, 5.27], "O33": [3.15, 5.47, 6.84], "O34": [3.21, 10.28, 5.42], "O35": [1.3, 3.38, 1.96], "O36": [5.71, 9.14, 1.21], "O37": [1.4, 10.39, 7.95], "O38": [10.59, 8.8, 6.87], "O39": [5.91, 4.59, 4.98], "O40": [3.18, 5.03, 4.1], "O41": [9.2, 10.91, 3.46], "O42": [5.79, 10.15, 3.89], "O43": [6.98, 7.64, 3.64], "O44": [5.98, 7.48, 9.57], "O45": [0.38, 8.91, 0.02], "O46": [1.98, 4.32, 9.0], "O47": [11.11, 6.68, 9.24], "O48": [5.64, 9.64, 7.41], "O49": [2.97, 8.11, 7.64], "O50": [1.06, 10.74, 1.96], "O51": [4.67, 7.82, 4.86], "O52": [1.94, 1.51, 4.16], "O53": [9.42, 0.45, 0.53], "O54": [4.78, 3.0, 2.86], "O55": [8.41, 5.19, 3.49], "O56": [4.76, 6.61, 2.02], "O57": [3.22, 8.94, 2.57], "O58": [7.09, 2.25, 4.18], "O59": [9.94, 8.42, 3.5], "O60": [6.85, 1.24, 7.35], "O61": [3.83, 0.55, 2.27], "O62": [10.58, 2.77, 7.88], "O63": [7.37, 6.58, 0.84], "Sn64": [2.48, 10.59, 3.38], "Sn65": [10.82, 4.52, 8.84], "Sn66": [9.68, 7.17, 7.73], "Sn67": [8.8, 1.93, 7.72], "Sn68": [8.12, 4.8, 10.51], "Sn69": [9.74, 9.96, 5.19], "Sn70": [7.51, 10.16, 7.87], "Sn71": [2.51, 0.41, 9.1], "Sn72": [6.2, 2.79, 5.97], "Sn73": [8.1, 1.92, 0.8], "Sn74": [10.1, 9.98, 1.9], "Sn75": [10.3, 4.42, 2.87], "Sn76": [1.59, 5.22, 5.44], "Sn77": [5.09, 10.94, 0.46], "Sn78": [5.5, 1.13, 3.38], "Sn79": [1.82, 8.97, 6.3], "Sn80": [7.45, 8.41, 10.55], "Sn81": [4.7, 6.2, 0.04], "Sn82": [5.17, 8.38, 2.98], "Sn83": [8.53, 7.08, 2.59], "Sn84": [4.56, 5.96, 5.49], "Zn85": [5.11, 9.93, 5.66], "Zn86": [2.45, 8.61, 0.64], "Zn87": [6.69, 4.13, 3.25], "Zn88": [0.41, 2.14, 5.58], "Zn89": [4.82, 8.05, 8.12], "Zn90": [9.0, 1.83, 4.1], "Zn91": [2.35, 6.45, 8.49], "Zn92": [0.93, 7.38, 3.45], "Zn93": [10.67, 10.22, 9.44], "Zn94": [3.22, 3.55, 7.62], "Zn95": [0.45, 1.55, 1.29], "Zn96": [11.11, 7.16, 0.51], "Zn97": [2.97, 1.35, 5.91], "Zn98": [5.0, 3.22, 0.96], "Zn99": [6.78, 5.19, 7.82], "Zn100": [5.9, 2.32, 8.89], "Zn101": [7.08, 7.7, 5.61], "Zn102": [2.95, 5.79, 2.3], "Zn103": [2.87, 3.06, 3.32], "Zn104": [9.0, 4.88, 5.54], "Zn105": [2.08, 3.57, 0.09], "Cu106": [2.77, 7.23, 3.51]}}, "gap_in_hse06_ev": 2.4, "gap_in_r2scan_ev": 1.2, "levels": [{"charges": "+3/+2", "above_valence_edge_in_hse06_ev": 0.51, "below_conduction_edge_in_hse06_ev": 1.89, "above_valence_edge_in_r2scan_ev": -0.05, "notes_on_hse06": ["Here the spin changes on the atoms beside the Cu, and hardly on the Cu itself."]}, {"charges": "+2/+1", "above_valence_edge_in_hse06_ev": 1.87, "below_conduction_edge_in_hse06_ev": 0.53, "above_valence_edge_in_r2scan_ev": 0.94}, {"charges": "+1/0", "above_valence_edge_in_hse06_ev": null, "below_conduction_edge_in_hse06_ev": null, "notes_on_hse06": ["Here there is no value, as a carrier is spread over the cell at charge 0."]}, {"charges": "0/−1", "above_valence_edge_in_hse06_ev": null, "below_conduction_edge_in_hse06_ev": null, "notes_on_hse06": ["Here there is no value, as a carrier is spread over the cell at charge 0 and −1."]}], "vertical_levels": [{"from_charge": "+3", "to_charge": "+2", "above_valence_edge_in_hse06_ev": 2.04, "below_conduction_edge_in_hse06_ev": 0.37}, {"from_charge": "+2", "to_charge": "+3", "above_valence_edge_in_hse06_ev": -0.69, "below_conduction_edge_in_hse06_ev": 3.1, "notes_on_hse06": ["Here it lies within the valence band."]}, {"from_charge": "+1", "to_charge": "+2", "above_valence_edge_in_hse06_ev": 0.41, "below_conduction_edge_in_hse06_ev": 1.99}], "states_in_hse06": [{"charge": "+3", "unpaired_electrons": 2, "carriers": "on or beside the defect", "lowest_of_the_charges_tried_at_fermi_levels": "below 0.51 eV", "formation_energy_in_r2scan_ev": -0.99, "correction_included_in_hse06_ev": 1.57, "bonds_of_the_added_Cu": "O at 1.88, O at 1.89, O at 1.91, O at 1.99 Å", "atoms_with_most_spin": [{"atom": "O15", "spin": 0.92, "from_the_added_atom_angstrom": 1.9, "bonds": "Cu at 1.91, Zn at 1.99 Å"}, {"atom": "Cu106", "spin": 0.72}, {"atom": "O57", "spin": 0.1, "from_the_added_atom_angstrom": 1.9, "bonds": "Cu at 1.89, Sn at 2.06, Zn at 2.13, Sn at 2.19 Å"}], "other_minima": [{"uncorrected_energy_over_this_in_hse06_ev": 0.1, "unpaired_electrons": 0}], "unpaired_electrons_tried_in_either_method": [0, 2], "starts": {"HSE06": 2, "r²SCAN": 21}, "largest_force_ev_per_angstrom": 0.042, "relaxed_positions_of_atoms_that_moved_over_0.15_angstrom": {"O2": [8.38, 8.4, 8.73], "O3": [2.97, 6.96, 10.36], "O4": [1.61, 7.19, 5.33], "O5": [8.57, 5.55, 8.56], "O6": [10.13, 6.13, 1.7], "O10": [3.55, 1.53, 7.82], "O15": [1.65, 6.83, 2.26], "O16": [9.94, 4.14, 10.54], "O18": [5.97, 6.71, 6.74], "O20": [0.5, 5.35, 3.91], "O26": [8.95, 6.76, 5.94], "O29": [1.98, 3.2, 6.16], "O40": [3.24, 4.89, 4.2], "O44": [5.75, 7.54, 9.58], "O51": [4.29, 7.65, 4.61], "O59": [9.78, 8.43, 3.52], "Sn68": [8.04, 4.75, 10.37], "Sn69": [9.74, 10.13, 5.25], "Sn76": [1.68, 5.08, 5.51], "Sn79": [1.79, 9.06, 6.44], "Sn81": [4.53, 6.25, 0.03], "Zn85": [5.16, 10.27, 5.67], "Zn86": [2.4, 8.86, 0.54], "Zn89": [4.88, 8.09, 7.93], "Zn92": [-0.21, 7.05, 4.52], "Zn100": [5.51, 2.02, 8.62], "Zn101": [7.29, 7.72, 5.55], "Zn102": [3.11, 5.49, 2.37], "Zn103": [2.86, 2.91, 3.2], "Cu106": [2.5, 7.67, 3.75]}}, {"charge": "+2", "unpaired_electrons": 1, "carriers": "on or beside the defect", "lowest_of_the_charges_tried_at_fermi_levels": "above 0.51 eV and below 1.87 eV", "formation_energy_in_r2scan_ev": -1.04, "correction_included_in_hse06_ev": 0.87, "bonds_of_the_added_Cu": "O at 1.87, O at 1.89, O at 1.95, O at 1.95 Å", "atoms_with_most_spin": [{"atom": "Cu106", "spin": 0.67}, {"atom": "O15", "spin": 0.1, "from_the_added_atom_angstrom": 2.0, "bonds": "Zn at 1.95, Cu at 1.95, Zn at 1.96, Zn at 2.24 Å"}], "other_minima": [{"uncorrected_energy_over_this_in_hse06_ev": 0.23, "unpaired_electrons": 1}, {"uncorrected_energy_over_this_in_hse06_ev": 0.25, "unpaired_electrons": 1}], "unpaired_electrons_tried_in_either_method": [1], "starts": {"HSE06": 3, "r²SCAN": 12}, "largest_force_ev_per_angstrom": 0.012, "relaxed_positions_of_atoms_that_moved_over_0.15_angstrom": {"O3": [3.06, 6.94, 10.25], "O4": [1.67, 7.21, 5.21], "O6": [10.2, 6.2, 1.82], "O9": [8.02, 2.6, 9.62], "O15": [1.75, 7.15, 2.16], "O16": [9.98, 4.2, 10.64], "O20": [0.37, 5.22, 3.99], "O26": [8.77, 6.67, 6.06], "O44": [5.8, 7.54, 9.58], "O51": [4.42, 7.69, 4.66], "O57": [3.36, 9.08, 2.58], "O59": [9.75, 8.47, 3.54], "Sn68": [8.05, 4.72, 10.4], "Sn82": [5.33, 8.41, 2.96], "Zn85": [5.16, 10.27, 5.67], "Zn89": [4.87, 8.08, 7.95], "Zn92": [0.37, 7.05, 3.55], "Zn100": [5.44, 1.98, 8.58], "Zn101": [7.24, 7.7, 5.61], "Cu106": [2.71, 7.77, 3.74]}}, {"charge": "+1", "unpaired_electrons": 0, "carriers": "on or beside the defect", "lowest_of_the_charges_tried_at_fermi_levels": "above 1.87 eV", "formation_energy_in_r2scan_ev": -0.1, "correction_included_in_hse06_ev": 0.3, "bonds_of_the_added_Cu": "O at 1.94, O at 2.01, O at 2.14, O at 2.28, Zn at 2.37 Å", "other_minima": [{"uncorrected_energy_over_this_in_hse06_ev": 0.17, "unpaired_electrons": 0}, {"uncorrected_energy_over_this_in_hse06_ev": 0.77, "unpaired_electrons": 2, "carriers": "some away from the defect"}], "unpaired_electrons_tried_in_either_method": [0, 2], "starts": {"HSE06": 3, "r²SCAN": 16}, "largest_force_ev_per_angstrom": 0.019, "relaxed_positions_of_atoms_that_moved_over_0.15_angstrom": {"O2": [8.37, 8.37, 8.77], "O3": [2.96, 6.94, 10.38], "O4": [1.63, 7.23, 5.31], "O6": [10.2, 6.14, 1.76], "O15": [0.75, 8.19, 1.86], "O16": [9.98, 4.07, 10.64], "O18": [5.97, 6.67, 7.04], "O20": [0.63, 5.33, 3.82], "O25": [6.13, 4.85, 9.86], "O35": [1.25, 3.24, 1.84], "O37": [1.5, 10.58, 7.69], "O38": [10.63, 8.85, 7.21], "O40": [3.33, 5.4, 4.31], "O41": [9.4, 10.85, 3.31], "O43": [6.97, 7.49, 3.6], "O44": [5.74, 7.59, 9.75], "O45": [0.4, 9.12, -0.43], "O50": [1.21, 10.84, 1.8], "O52": [1.84, 1.37, 4.2], "O53": [9.47, 0.59, 0.53], "O54": [4.6, 2.97, 2.7], "O55": [8.56, 5.23, 3.5], "O59": [9.53, 8.19, 4.06], "O63": [7.53, 6.58, 0.81], "Sn64": [2.34, 10.46, 3.41], "Sn74": [10.3, 9.99, 1.66], "Sn81": [4.49, 6.25, 0.09], "Sn84": [4.71, 5.98, 5.69], "Zn86": [2.3, 8.83, 0.59], "Zn87": [6.97, 4.16, 3.27], "Zn92": [0.51, 7.26, 3.56], "Zn93": [10.69, 10.08, 8.97], "Zn95": [0.27, 1.54, 1.03], "Zn96": [11.08, 7.34, 0.47], "Zn98": [5.15, 3.23, 0.68], "Zn100": [5.38, 1.92, 8.51], "Zn101": [7.31, 7.68, 5.51], "Zn102": [4.04, 4.87, 2.67], "Zn103": [2.71, 2.37, 2.78], "Zn104": [9.13, 4.84, 5.62], "Cu106": [2.86, 7.41, 3.74]}}, {"charge": "0", "unpaired_electrons": 1, "carriers": "some spread over the cell", "bonds_of_the_added_Cu": "O at 1.94, O at 2.01, O at 2.14, O at 2.28, Zn at 2.37 Å", "atoms_with_most_spin": [{"atom": "Sn73", "spin": 0.03, "from_the_added_atom_angstrom": 8.1, "bonds": "O at 1.96, O at 2.03, O at 2.03, O at 2.06, O at 2.13 Å"}], "other_minima": [{"uncorrected_energy_over_this_in_hse06_ev": 0.2, "unpaired_electrons": 1}], "unpaired_electrons_tried_in_either_method": [1], "starts": {"HSE06": 3, "r²SCAN": 16}, "largest_force_ev_per_angstrom": 0.017, "relaxed_positions_of_atoms_that_moved_over_0.15_angstrom": {"O2": [8.37, 8.37, 8.76], "O3": [2.93, 6.94, 10.4], "O4": [1.63, 7.23, 5.31], "O6": [10.21, 6.14, 1.76], "O15": [0.76, 8.19, 1.86], "O16": [9.98, 4.06, 10.63], "O18": [5.97, 6.68, 7.04], "O20": [0.64, 5.32, 3.81], "O24": [1.67, 1.75, 10.13], "O25": [6.12, 4.85, 9.86], "O35": [1.25, 3.23, 1.83], "O37": [1.48, 10.59, 7.68], "O38": [10.62, 8.85, 7.19], "O40": [3.34, 5.4, 4.31], "O41": [9.4, 10.84, 3.31], "O43": [6.97, 7.47, 3.61], "O44": [5.73, 7.59, 9.75], "O45": [0.4, 9.1, -0.43], "O50": [1.21, 10.83, 1.79], "O52": [1.83, 1.37, 4.21], "O53": [9.48, 0.58, 0.52], "O54": [4.6, 2.97, 2.71], "O55": [8.56, 5.22, 3.5], "O59": [9.53, 8.18, 4.06], "O63": [7.54, 6.58, 0.81], "Sn64": [2.35, 10.46, 3.41], "Sn74": [10.3, 9.99, 1.66], "Sn81": [4.47, 6.25, 0.09], "Sn84": [4.71, 5.98, 5.69], "Zn86": [2.3, 8.84, 0.6], "Zn87": [6.97, 4.16, 3.27], "Zn92": [0.51, 7.26, 3.56], "Zn93": [10.69, 10.08, 8.97], "Zn95": [0.27, 1.54, 1.02], "Zn96": [11.11, 7.33, 0.47], "Zn98": [5.15, 3.23, 0.69], "Zn100": [5.38, 1.92, 8.51], "Zn101": [7.3, 7.68, 5.52], "Zn102": [4.05, 4.87, 2.67], "Zn103": [2.71, 2.37, 2.79], "Zn104": [9.13, 4.83, 5.61], "Cu106": [2.87, 7.4, 3.74]}}, {"charge": "−1", "unpaired_electrons": 0, "carriers": "some spread over the cell", "bonds_of_the_added_Cu": "O at 1.95, O at 2.03, O at 2.11, O at 2.28, Zn at 2.37 Å", "other_minima": [{"uncorrected_energy_over_this_in_hse06_ev": 0.22, "unpaired_electrons": 0}], "unpaired_electrons_tried_in_either_method": [0], "starts": {"HSE06": 3, "r²SCAN": 19}, "largest_force_ev_per_angstrom": 0.03, "relaxed_positions_of_atoms_that_moved_over_0.15_angstrom": {"O2": [8.37, 8.37, 8.76], "O3": [2.91, 6.94, 10.41], "O4": [1.63, 7.23, 5.31], "O6": [10.22, 6.14, 1.75], "O15": [0.76, 8.19, 1.88], "O16": [9.99, 4.06, 10.63], "O18": [5.98, 6.69, 7.04], "O20": [0.63, 5.33, 3.81], "O24": [1.66, 1.75, 10.11], "O35": [1.26, 3.23, 1.83], "O37": [1.47, 10.59, 7.67], "O38": [10.61, 8.86, 7.17], "O40": [3.34, 5.39, 4.31], "O41": [9.4, 10.84, 3.32], "O43": [6.96, 7.46, 3.61], "O44": [5.73, 7.59, 9.75], "O45": [0.4, 9.08, -0.43], "O48": [5.57, 9.77, 7.44], "O50": [1.22, 10.83, 1.78], "O52": [1.83, 1.37, 4.21], "O54": [4.61, 2.96, 2.71], "O55": [8.57, 5.22, 3.5], "O59": [9.52, 8.17, 4.07], "O63": [7.54, 6.58, 0.81], "Sn64": [2.35, 10.46, 3.4], "Sn74": [10.3, 9.98, 1.66], "Sn81": [4.46, 6.24, 0.08], "Sn84": [4.72, 5.98, 5.69], "Zn86": [2.3, 8.85, 0.61], "Zn87": [6.97, 4.16, 3.26], "Zn92": [0.51, 7.27, 3.58], "Zn93": [10.69, 10.09, 8.98], "Zn95": [0.27, 1.54, 1.02], "Zn96": [11.15, 7.31, 0.48], "Zn98": [5.15, 3.23, 0.69], "Zn100": [5.38, 1.92, 8.52], "Zn101": [7.31, 7.68, 5.52], "Zn102": [4.07, 4.86, 2.67], "Zn103": [2.72, 2.38, 2.79], "Zn104": [9.13, 4.83, 5.61], "Cu106": [2.88, 7.37, 3.71]}}]}